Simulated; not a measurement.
{"formula": "BaAs2Te2Se6", "space_group": "P-1", "property": "relaxed structure and formation energy", "method": {"name": "r²SCAN+rVV10", "program": "dft"}, "notes": ["The values with spin–orbit coupling rest on a further run, with no atom moved. All the others leave it out.", "The hull is built from a list of measured and predicted phases of these elements, in the same method. Most of those were relaxed by a learned potential and then loosely by DFT, which in a few left the potential's cell as it was.", "A label such as Se1 counts that element's sites, in the structure's order.", "Our list of phases has no other structure of this formula, so none was compared.", "Without spin–orbit coupling, a narrow gap in r²SCAN+rVV10 of a compound of Sb, Te, Hg or Tl can be too wide as well as too narrow."], "caution": "Some of these results are doubtful; see the notes after them.", "structure": {"cell": {"a": 5.601, "b": 7.254, "c": 8.718, "alpha": 86.88, "beta": 70.73, "gamma": 87.36}, "sites": [["Ba", "1a", 0, 0, 0], ["As", "2i", 0.4327, 0.5861, 0.2053], ["Te", "2i", 0.3123, 0.9365, 0.3637], ["Se", "2i", -0.0019, 0.6755, 0.311], ["Se", "2i", 0.3325, 0.7964, 0.6333], ["Se", "2i", 0.4301, 0.264, 0.0625]], "relaxed_in": "r²SCAN+rVV10", "before_relaxation": {"source": "a calculated one from the Alexandria database", "space_group": "P-1", "cell": {"a": 5.774, "b": 7.356, "c": 8.826, "alpha": 86.65, "beta": 72.74, "gamma": 86.46}, "sites": [["Ba", "1a", 0, 0, 0], ["As", "2i", 0.435, 0.5859, 0.2019], ["Te", "2i", 0.3116, 0.9296, 0.3657], ["Se", "2i", 0.0121, 0.676, 0.3041], ["Se", "2i", 0.3422, 0.8042, 0.6397], ["Se", "2i", 0.437, 0.2604, 0.062]]}}, "values": {"formation_energy_eV_per_atom": -0.427, "energy_above_hull_meV_per_atom": 110, "cohesive_energy_eV_per_atom": 3.12, "band_gap_eV": 0.69, "gap_is_direct": false, "least_direct_gap_eV": 0.94, "density_g_per_cm3": 5.06, "volume_Å3_per_atom": 30.34, "magnetic_order": "none", "formation_energy_with_spin_orbit_eV_per_atom": -0.425, "band_gap_with_spin_orbit_eV": 0.67, "least_direct_gap_with_spin_orbit_eV": 0.93, "dimensions_of_bonding": 3, "is_polar": false, "nearest_neighbours_Å": {"As–Se": 2.37, "Te–Se": 2.54, "Ba–Se": 3.34}, "neighbours": {"Ba": "8 Se (2 at 3.34, 4 at 3.49 and 2 at 3.54 Å)", "As": "3 Se (1 at 2.37, 1 at 2.42 and 1 at 2.71 Å, the nearest two 103° apart) and 1 Te at 2.90 Å", "Te": "3 Se (1 at 2.54, 1 at 2.80 and 1 at 2.85 Å) and 1 As at 2.90 Å", "Se1": "1 As at 2.37 Å, 1 Te at 2.80 Å (As–Se–Te 68°) and 1 Ba at 3.49 Å", "Se2": "2 Te at 2.54 and 2.85 Å (90° apart) and 1 Ba at 3.49 Å", "Se3": "2 As at 2.42 and 2.71 Å (92° apart) and 2 Ba at 3.34 and 3.54 Å"}, "lowest_mixture_of_other_formulas": [{"formula": "Ba2As2Se5", "space_group": "P2_1", "share_of_atoms": 0.409, "formation_energy_eV_per_atom": -1.222, "structure_is_from": "the Materials Project"}, {"formula": "As2Se3", "space_group": "P2_1/c", "share_of_atoms": 0.227, "formation_energy_eV_per_atom": -0.137, "structure_is_from": "the Materials Project"}, {"formula": "Te2Se", "space_group": "C2", "share_of_atoms": 0.182, "formation_energy_eV_per_atom": -0.019, "structure_is_from": "our own calculations"}, {"formula": "TeSe2", "space_group": "C2", "share_of_atoms": 0.182, "formation_energy_eV_per_atom": -0.014, "structure_is_from": "the Materials Project"}], "energy_above_that_mixture_meV_per_atom": 110}, "notes_on_the_results": {"notes": ["DFT reaches this structure both by itself and after a learned potential has taken the relaxation's first steps. No distortion of lower symmetry was looked for, except any that an order of spins or orbitals brings, so the crystal may be unstable against one.", "With a gap as narrow as this crystal's, r²SCAN+rVV10 can put the wrong valley lowest, as it does in Ge.", "Through its 8 Se, Ba shares edges with 2 Ba and 2 As, and corners with 6 As and 6 Te. Through its 3 Se, As shares edges with 1 Ba and 1 As, and corners with 3 Ba and 1 Te. Through its 3 Se, Te shares an edge with 1 Te, and corners with 3 Ba and 1 As.", "The formation energy is relative to bcc Ba, grey As, trigonal Te and trigonal Se.", "No moments survive from a start with parallel spins.", "The band gap is indirect, from a point near k = (0.27, 0.14, 0.43) to the zone-boundary point k = (0.5, 0, 0). The least direct gap lies at a point near k = (0.24, 0.27, 0.28). Here k is in the reciprocal axes of the conventional cell."], "on_the_method": {"known_error": "On compounds with a large volume per atom in our tests, it missed measured formation enthalpies by 0.06 eV per atom and volumes by 1.7% on average. Its competing phases and elements may have used any of our builds. Put on one zero, their energies agreed within 0.13 meV per atom in nine of ten, but about one magnetic run in fifty ended in another state."}}, "run_times": {"relaxation_and_ground_state": ["The learned potential PET-MAD, first guess at the structure, which DFT may not use (11 atoms): 17 s on 4 vCPUs (AMD EPYC).", "r²SCAN+rVV10 single point, 3 runs (11 atoms): from 10 s (32 k-points, spin-polarised) to 11 s (140 k-points) on 16 vCPUs (AMD EPYC), summing to 31 s.", "r²SCAN+rVV10 single point (11 atoms, 45 k-points): 15 s on 4 vCPUs (AMD EPYC).", "r²SCAN+rVV10 relaxation, 2 runs (11 atoms): 17 s (32 k-points, 8 steps) and 30 s (60 k-points, 11 steps) on 16 vCPUs (AMD EPYC).", "r²SCAN+rVV10 single point with band energies, 4 runs (11 atoms, 84 k-points): from 11 s (bands at 15 k-points) to 27 s (bands at 216 k-points) on 16 vCPUs (AMD EPYC), summing to 68 s.", "r²SCAN+rVV10+SOC single point with band energies (11 atoms, 45 k-points, bands at 16 k-points): 23 s on 16 vCPUs (AMD EPYC).", "Together these used 47 vCPU-minutes."]}}